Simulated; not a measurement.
{"formula": "UCu2Ge2", "space_group": "I4/mmm", "property": "plasma frequency and Fermi velocity", "method": {"name": "r²SCAN", "program": "The DFT code and BoltzTraP2 26.3.1", "known_error": "In our tests on 28 metals, its plasma frequencies missed the measured ones by 13% in the median and were mostly too high, most of all in the magnets Fe and FeSn, at 1.7 and 2.6 times the measured."}, "notes": ["BoltzTraP2 interpolated the bands from 737 irreducible k-points. The sums over the Fermi surface are at 300 K, without spin–orbit coupling, averaged over magnetic domains. The plasma frequency is Drude's, unscreened. All electrons are taken to have one mean free path λ, which isn't calculated. Correlations that make electrons heavier are left out.", "In reality an actinide's 5f bands are much changed by spin–orbit coupling and by correlation, which are left out, so these figures are only a rough guide wherever those bands reach the Fermi level.", "These are the figures of the magnetic order that is given, and can change much with that order.", "The remaining notes are on the crystal's structure and ground state.", "A partly filled 5f shell has several states in r²SCAN, and a calculation can end in one that is up to 0.1 eV per atom above the lowest, with another gap and another ranking of the magnetic orders. In our tests, r²SCAN's volumes for metals with moments on uranium ran from 4% too small to 7% too large.", "DFT can miss strong correlation in the 5f bands of uranium, so the real states at the Fermi level may be quite different.", "r²SCAN can give a metal moments that are too large, or that the real one lacks, and can choose the wrong order."], "caution": "The crystal's structure or ground state is in some doubt; see the notes after the results.", "values": {"plasma_frequency_eV": 2.62, "rms_fermi_velocity_1e5_m_per_s": 3.41, "resistivity_times_mean_free_path_1e-16_ohm_m2": 26.5, "lowest_plasma_frequency_eV": 2.45, "highest_plasma_frequency_eV": 2.92, "resistivity_times_mean_free_path_along_best_axis_1e-16_ohm_m2": 20.8, "resistivity_times_mean_free_path_along_worst_axis_1e-16_ohm_m2": 30.7}, "structure": {"cell": {"a": 4.085, "c": 10.253}, "sites": [["U", "2a", 0, 0, 0], ["Cu", "4d", 0, 0.5, 0.25], ["Ge", "4e", 0, 0, 0.3785]], "relaxed_in": "r²SCAN", "starting_structure": "a calculated one from the Materials Project"}, "ground_state": {"method": "r²SCAN", "program": "dft", "energy_above_hull_meV_per_atom": 0, "magnetic_order": "antiferromagnetic"}, "notes_on_the_results": {"notes": ["The plasma frequency is 2.45 eV in the ab plane and 2.92 along c, with a root mean square of 2.62. On their own k-mesh, these sums have 0.39 states per eV and atom at the Fermi level.", "The resistivity times λ is 30.7 × 10⁻¹⁶ Ω m² in the ab plane and 20.8 along c, with a harmonic mean of 26.5.", "The remaining notes are on the crystal's structure and ground state.", "The ground state's moments on uranium are the spins alone, without the orbital moments that spin–orbit coupling brings. The real moments on uranium, and their order, may be quite different, and in many such metals they vanish.", "In its magnetic order, a distortion strains the crystal by up to 1.2% and shifts atoms by up to 0.01 Å, which is averaged out in the structure that is given."]}, "run_times": {"this_property": ["r²SCAN single point with band energies, 9 runs (20 atoms, 288 k-points, spin-polarised): from 6.5 min (bands at 50 k-points) to 11 min (bands at 292 k-points) on 16 vCPUs (AMD EPYC), summing to 76 min.", "BoltzTraP2, band interpolation and Boltzmann transport, 4 runs (20 atoms, 20 bands): from 5 s (50 irreducible k-points) to 11 s (737 irreducible k-points) on 4 vCPUs (AMD EPYC), summing to 27 s.", "Together these used 20 vCPU-hours."]}}